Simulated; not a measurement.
{"formula": "C6H4Br2ClN", "space_group": "P2_1/c", "property": "effective masses", "method": {"name": "r²SCAN+rVV10 without spin–orbit coupling or phonons, as the bare bands' conductivity masses, averaged over each edge's carriers at 300 K", "program": "The DFT code and BoltzTraP2 26.3.1"}, "notes": ["A carrier's mass is the harmonic mean over directions.", "The distance to the next band is the least at one k-point, among the states within 0.1 eV of the edge.", "Values are capped at 50 mₑ. A heavier mass is only rough, and the interpolation's noise can make it far too light.", "Coordinates of k are in the reciprocal axes of the conventional cell.", "The remaining notes are on the crystal's structure and ground state.", "In a crystal of molecules, the gap in r²SCAN+rVV10 was typically 35 to 45% narrower than by G₀W₀ in our tests."], "caution": "Some of these results are doubtful; see the notes after them.", "structure": {"cell": {"a": 13.068, "b": 3.832, "c": 16.668, "beta": 115.26}, "sites": [["C", "4e", 0.1457, 0.1833, 0.1605], ["C", "4e", 0.1664, 0.1087, 0.0876], ["C", "4e", 0.2241, 0.1172, 0.2484], ["C", "4e", 0.269, 0.5429, 0.6015], ["C", "4e", 0.3253, 0.5436, 0.7576], ["C", "4e", 0.349, 0.623, 0.6863], ["H", "4e", 0.1038, 0.1669, 0.0212], ["H", "4e", 0.1431, 0.1215, 0.81], ["H", "4e", 0.269, 0.2054, 0.3789], ["H", "4e", 0.4278, 0.7482, 0.6962], ["N", "4e", 0.2012, 0.1892, 0.3195], ["Br", "4e", 0.0031, 0.1285, 0.642], ["Br", "4e", 0.4343, 0.6657, 0.8729], ["Cl", "4e", 0.2972, 0.6438, 0.5114]], "relaxed_in": "r²SCAN+rVV10", "starting_structure": "a measured one from the Crystallography Open Database"}, "values": {"electron_mass_mₑ": 3.0, "electron_masses_by_direction_mₑ": {"at 17° from [101]": 1.5, "along b": 5.8, "at 2° from [10−1]": 6.4}, "electron_density_of_states_mass_mₑ": 6.9, "effective_density_of_conduction_states_at_300_K_per_cm3": 4.5e+20, "conduction_bottom_at": "Γ", "distance_to_the_next_conduction_band_eV": 0.0, "hole_mass_mₑ": 4.1, "hole_masses_by_direction_mₑ": {"along b": 2.6, "along c": 2.8, "normal to the bc plane": "over 50"}, "hole_density_of_states_mass_mₑ": 4.9, "effective_density_of_valence_states_at_300_K_per_cm3": 2.8e+20, "valence_top_at": "Γ", "distance_to_the_next_valence_band_eV": 0.0}, "ground_state": {"method": "r²SCAN+rVV10", "program": "dft", "energy_above_hull_meV_per_atom": 262, "magnetic_order": "none"}, "notes_on_the_results": {"notes": ["Holes, whose edge lies at Γ: 2.65 mₑ along b, 2.79 along c and 200 normal to the bc plane, with a harmonic mean of 4.05. Their density-of-states mass, with all bands and valleys, is 4.94 mₑ. At the edge's own wavevector, the next band lies 0.03 eV lower. Among the states within 0.1 eV of the edge, that vertical distance falls to zero.", "HSE06 puts the conduction bottom at zone-boundary point k = (0.5, 0.5, 0), so the electrons' masses may differ from these.", "The remaining notes are on the crystal's structure and ground state.", "Its volume ends 6% smaller than in the measured structure from which it began. The calculation leaves out thermal and zero-point expansion.", "Learned potentials relaxed some other structures of this formula and put them higher, and DFT didn't calculate them, so one may still be lower."], "on_the_method": {"known_error": "We have no test on crystals of molecules or on bands as narrow as its holes', whose masses depend strongly on the functional, and whose real carriers often hop as small polarons."}}, "run_times": {"this_property": ["r²SCAN+rVV10 single point with band energies, 7 runs (56 atoms, 18 k-points): from 12 s (bands at 1 k-point) to 2.3 min (bands at 320 k-points) on 16 vCPUs, summing to 7.3 min.", "BoltzTraP2, band interpolation and Boltzmann transport (56 atoms, 12 bands, 554 irreducible k-points): 10 s on 4 vCPUs (AMD EPYC).", "Together these used 2.0 vCPU-hours."]}}